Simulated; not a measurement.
{"formula": "MnAuBr6", "space_group": "C2/m", "property": "orbital make-up of the electronic states", "method": {"name": "r²SCAN+U+rVV10 (U = 1.7 eV on Mn), with Löwdin's projections of the states", "program": "our DFT code", "known_error": "In our tests on eleven compounds of Cr to Ni, VASP's U, which acts on other orbitals than our DFT code's, gave the d states 1 to 9 points more of the valence edge, in one made the lowest empty state another band's, and moved the d states' centre up by up to 0.4 eV and the anion's p down by up to 0.6 in the five where those were compared, while another choice of orbitals often changes a share by 10 to 60% of itself."}, "notes": ["Our DFT code projects the states on free atoms' orbitals, made orthogonal by Löwdin's method, and our own script averages over energy, so counts and shares are approximate.", "A shell's centre is the mean energy of the middle 80% of its filled states, over all its element's atoms, and its marks are the means around their 10% and 90% points. Its count includes its share of the bonds, so a formally empty shell has one too.", "Energies are from the valence-band top, and states are counted down to −12 eV, or −17 for Br 4p. A shell may have gaps between its marks, so its centre is a mean and needn't be a level. Weight in a distant band can pull a mark far out, and the centre too.", "The U lowers the filled states of the shell that it acts on and raises the empty ones, so these figures depend on its size.", "The shares of the highest filled and the lowest empty state are means over any states that are degenerate with them. Those within 0.3 eV can differ, since a flatter band nearby can outweigh that state.", "The rest of the states lies in shells that aren't named, such as most elements' outer s, or in no orbital, as between the atoms. Most metals' empty p shells aren't projected on, so their neighbours' counts and shares take in part of that weight.", "These states are calculated without spin–orbit coupling, which would split Au 5d and Br 4p.", "The remaining notes are on the crystal's structure and ground state.", "In our tests on five chlorides and bromides, the gap in r²SCAN with a U was up to 1.5 eV too narrow.", "r²SCAN+U+rVV10 can choose the wrong magnetic order, or give one to a crystal that really has none."], "caution": "The crystal's structure or ground state is in some doubt; see the notes after the results.", "structure": {"cell": {"a": 8.202, "b": 8.302, "c": 7.197, "beta": 101.52}, "sites": [["Mn", "2a", 0, 0, 0], ["Au", "2c", 0, 0, 0.5], ["Br", "4i", 0.2878, 0, 0.9671], ["Br", "8j", 0.0754, 0.2085, 0.289]], "relaxed_in": "r²SCAN+U+rVV10 (U = 1.7 eV on Mn)", "starting_structure": "a calculated one from the Alexandria database"}, "values": {"filled_shells": {"Mn 3d": {"electrons_per_atom": 5.2, "centre_eV": -3.75, "lower_mark_eV": -4.4, "upper_mark_eV": -1.6}, "Au 5d": {"electrons_per_atom": 9.2, "centre_eV": -3.98, "lower_mark_eV": -5.6, "upper_mark_eV": -1.8}, "Br 4p": {"electrons_per_atom": 5.3, "centre_eV": -1.9, "lower_mark_eV": -4.5, "upper_mark_eV": -0.3}}, "shares_within_0.3_eV_of_the_valence_band_top_percent": {"Br 4p": 94, "Mn 3d": 3, "Au 5d": 2, "the rest": 1}, "shares_within_0.3_eV_of_the_conduction_band_bottom_percent": {"Br 4p": 70, "Mn 3d": 25, "Au 5d": 2, "the rest": 3}, "shares_of_the_highest_filled_state_percent": {"Br 4p": 95, "Au 5d": 2, "Mn 3d": 1, "the rest": 1}, "shares_of_the_lowest_empty_state_percent": {"Br 4p": 67, "Mn 3d": 24, "Au 5d": 5, "the rest": 4}}, "ground_state": {"method": "r²SCAN+U+rVV10", "program": "our DFT code", "energy_above_hull_meV_per_atom": 68, "magnetic_order": "antiferromagnetic"}, "notes_on_the_results": {"notes": ["The remaining notes are on the crystal's structure and ground state.", "The electrons with a U may settle in several states, and this is the lowest that a search found in this cell."]}, "run_times": {"this_property": ["Our DFT code, r²SCAN+U+rVV10 single point with density of states (16 atoms, 60 k-points, 420-point k-mesh for the density of states, spin-polarised): 4.4 min on 16 vCPUs (Intel Xeon)."]}}